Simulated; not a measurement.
{"formula": "CaV2O6", "space_group": "C2/m", "property": "the gap and the moments in a hybrid functional", "method": {"name": "a hybrid functional, starting from the crystal as relaxed in r²SCAN", "program": "dft", "settings": {"hybrid": "PBE0"}, "run_in": "PBE0", "as_run": ["The DFT code calculated the crystal as relaxed in r²SCAN, with no atom moved, in PBE0, which has 25% exact exchange at every range, with the rest of exchange and correlation from PBE."], "in_general": "Bands and any moments are made self-consistent in the hybrid from the ground state's magnetic order, with atoms held and without spin–orbit coupling. The less a crystal screens, the more exact exchange it needs. In our tests against 125 nonmagnetic solids' measured gaps, HSE06 was mostly nearer where PBE0 gave under 5 eV, which averaged 0.5 too wide. PBE0 was nearer above. Beyond 6.5 eV both fell short. The DFT code gives the levels and the moments, and our own scripts find the band edges among them."}, "notes": ["The DFT code calculated the crystal as relaxed in r²SCAN, with no atom moved, in PBE0, which has 25% exact exchange at every range, with the rest of exchange and correlation from PBE."], "structure": {"cell": {"a": 10.114, "b": 3.636, "c": 7.131, "beta": 103.5}, "sites": [["Ca", "2a", 0, 0, 0], ["V", "4i", 0.2362, 0, 0.6712], ["O", "4i", 0.0902, 0, 0.7284], ["O", "4i", 0.246, 0, 0.3964], ["O", "4i", 0.3601, 0, 0.874]], "relaxed_in": "r²SCAN", "starting_structure": "a calculated one from the Materials Project"}, "values": {"band_gap_by_PBE0_in_eV": 5.28}, "notes_on_the_results": {"notes": ["Band gap (PBE0): 5.28 eV, indirect, from the zone-boundary point k = (1, 0, 0) to the zone-boundary point k = (0.5, 0.5, 0). The least direct gap is 5.30 eV, at the zone-boundary point k = (1, 0, 0). r²SCAN's own gap is 3.20 eV, and its least direct gap is 3.23 eV. Here k is in the reciprocal axes of the conventional cell."]}, "run_times": {"this_calculation": ["PBE0 single point with band energies (9 atoms, 50 k-points, bands at 6 k-points): 14 s on 16 vCPUs (Intel Xeon)."]}}